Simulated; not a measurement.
{"formula": "CsUF6", "space_group": "R-3", "property": "band gap", "method": {"name": "HSE06, without phonons or spin–orbit coupling", "program": "dft", "known_error": "We have no test on such magnets, and in our tests on four magnetic dioxides of actinides HSE06 missed the measured gap by 0.3 eV on average."}, "notes": ["Spin–orbit coupling, which is left out, splits a partly filled f shell, and may change this gap markedly.", "Coordinates of k are in the reciprocal axes of the conventional cell.", "The remaining notes are on the crystal's structure and ground state.", "The ground state's moments on uranium are the spins alone, without the orbital moments that spin–orbit coupling brings. The real moments on uranium, and their order, may be quite different, or they may vanish.", "r²SCAN+U can choose the wrong magnetic order, or give one to a crystal that really has none."], "caution": "The crystal's structure or ground state is in some doubt; see the notes after the results.", "values": {"band_gap_eV": 4.33, "gap_type": "direct", "valence_top_at": "Γ", "conduction_bottom_at": "Γ", "least_direct_gap_eV": 4.33, "band_gap_with_spin_orbit_eV": null, "sizes_of_the_largest_moments_within_atomic_spheres_μB": {"U": 0.86}}, "structure": {"cell": {"a": 8.018, "c": 8.304}, "sites": [["Cs", "3a", 0, 0, 0], ["U", "3b", 0, 0, 0.5], ["F", "18f", 0.0462, 0.2268, 0.6506]], "relaxed_in": "r²SCAN+U (U = 1 eV on uranium)", "starting_structure": "a measured one from the Crystallography Open Database"}, "ground_state": {"method": "r²SCAN+U", "program": "dft", "energy_above_hull_meV_per_atom": 0, "band_gap_eV": 3.03, "band_gap_with_spin_orbit_eV": 2.71, "magnetic_order": "ferromagnetic", "kind_of_order_is_decided_in_this_method": false}, "notes_on_the_results": {"notes": ["Both edges belong to the majority spin.", "The conduction bands are as low at the zone-boundary point k = (0.5, 0, 0.5), to within 0.01 eV.", "HSE06 with spin–orbit coupling isn't set up here for magnets. The change that the coupling makes in r²SCAN+U would leave a gap of 4.02 eV, but what it does to this partly filled shell there needn't hold in HSE06.", "The remaining notes are on the crystal's structure and ground state.", "The magnetic order is undecided, since the lowest states are too close to rank with confidence."]}, "run_times": {"this_property": ["HSE06 single point with band energies, 2 runs (8 atoms, 54 k-points, bands at 2 k-points, spin-polarised): 43 to 97 s each on 16 vCPUs.", "PBEsol+U single point, 2 runs (8 atoms, 3×3×3 k-mesh, spin-polarised): 3 to 4 s each on 4 vCPUs (AMD EPYC).", "PBEsol+U search for the lowest filling of the orbitals (8 atoms, 3×3×3 k-mesh, spin-polarised, light settings): 34 s on 4 vCPUs (AMD EPYC).", "Together these used 40 vCPU-minutes."]}}